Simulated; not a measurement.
{"formula": "Mo3Cr3Ga2", "space_group": "Pmm2", "property": "relaxed structure and formation energy", "method": {"name": "r²SCAN", "program": "dft", "known_error": "On magnetic metals in our tests, it missed measured formation enthalpies by 0.08 eV per atom and volumes by 2% on average. Its competing phases and elements may have used any of our builds. Put on one zero, their energies agreed within 0.13 meV per atom in nine of ten, but about one magnetic run in fifty ended in another state."}, "notes": ["A learned potential took the relaxation's first steps, and DFT finished it. No distortion of lower symmetry was looked for, except any that an order of spins or orbitals brings, so the crystal may be unstable against one.", "The hull is built from a list of measured and predicted phases of these elements, in the same method. Most of those were relaxed by a learned potential and then loosely by DFT, which in a few left the potential's cell as it was.", "In our tests the cohesive energies of 22 transition metals missed by 0.4 eV per atom on average, and a compound carries its elements' errors in proportion.", "The states at the Fermi level are averaged over about 0.1 eV.", "A label such as Mo1 counts that element's sites, in the structure's order.", "The formation energy is relative to bcc Mo, antiferromagnetic bcc Cr and α-Ga.", "Our list of phases has no other structure of this formula, so none was compared.", "r²SCAN puts the magnetic metals Cr, Fe and Co too low in energy beside many of their compounds, so one that has been made can seem unstable, most of all where that element is among its competing phases. In our tests, the formation energies of CoSb, Co₂P, Zr₂Co, HfCo₂, FeGe, FeSi and Cr₃Si lay about 0.1 to 0.2 eV per atom above measured ones, but those of Pt's alloys with Cr or Fe (CrPt₃, FePt, FePt₃ and Fe₃Pt) lay about as far below.", "r²SCAN can give a metal moments that are too large, or that the real one lacks, and can choose the wrong order.", "r²SCAN's large moments on Cr made several metals' volumes over 5% too large in our tests."], "caution": "Some of these results are doubtful; see the notes after them.", "values": {"formation_energy_eV_per_atom": -0.015, "energy_above_hull_meV_per_atom": 115, "cohesive_energy_eV_per_atom": 4.14, "band_gap_eV": 0.0, "states_at_fermi_level_per_eV_per_atom": 0.47, "unenhanced_sommerfeld_coefficient_mJ_per_K2_per_mol_of_atoms": 1.1, "density_g_per_cm3": 8.56, "volume_Å3_per_atom": 14.14, "magnetic_order": "ferrimagnetic", "kind_of_order_is_decided_in_this_method": true, "net_moment_μB_per_formula_unit": 0.68, "dimensions_of_bonding": 3, "is_polar": true, "nearest_neighbours_Å": {"Mo–Cr": 2.37, "Cr–Cr": 2.39, "Mo–Mo": 2.43, "Cr–Ga": 2.66}, "neighbours": {"Mo1": "6 Cr (1 at 2.37, 1 at 2.44 and 4 at 2.97 Å), 4 Ga (2 at 2.70 and 2 at 2.74 Å) and 4 Mo at 2.96 Å", "Mo2": "4 Mo (1 at 2.43, 1 at 2.46 and 2 at 2.96 Å), 4 Ga (1 at 2.68, 2 at 2.69 and 1 at 2.72 Å) and 6 Cr (2 at 2.93, 2 at 2.97 and 2 at 2.98 Å)", "Cr1": "6 Mo (1 at 2.37, 1 at 2.44 and 4 at 2.97 Å), 4 Ga (2 at 2.66 and 2 at 2.72 Å) and 4 Cr at 2.97 Å", "Cr2": "4 Cr (1 at 2.39, 1 at 2.42 and 2 at 2.97 Å), 4 Ga (1 at 2.67, 1 at 2.70 and 2 at 2.73 Å) and 6 Mo (2 at 2.93, 2 at 2.97 and 2 at 2.98 Å)", "Ga1": "6 Cr (2 at 2.67, 2 at 2.70 and 2 at 2.72 Å) and 6 Mo (4 at 2.69 and 2 at 2.74 Å) [icosahedron]", "Ga2": "6 Cr (2 at 2.66 and 4 at 2.73 Å) and 6 Mo (2 at 2.68, 2 at 2.70 and 2 at 2.72 Å) [icosahedron]"}, "lowest_mixture_of_other_formulas": [{"formula": "Mo3Ga", "space_group": "Pm-3n", "share_of_atoms": 0.5, "formation_energy_eV_per_atom": -0.187, "structure_is_from": "the Materials Project"}, {"formula": "Cr4Ga", "space_group": "I4/m", "share_of_atoms": 0.417, "formation_energy_eV_per_atom": -0.062, "structure_is_from": "Alexandria"}, {"formula": "CrGa", "space_group": "P4/mmm", "share_of_atoms": 0.083, "formation_energy_eV_per_atom": -0.126, "structure_is_by_analogy": true}], "energy_above_that_mixture_meV_per_atom": 115}, "structure": {"cell": {"a": 4.811, "b": 4.887, "c": 4.813}, "sites": [["Mo", "1a", 0, 0, 0], ["Mo", "2h", 0.5, 0.2517, 0.2488], ["Cr", "1a", 0, 0, 0.5066], ["Cr", "2f", 0.2485, 0.5, 0.7542], ["Ga", "1b", 0, 0.5, 0.2577], ["Ga", "1c", 0.5, 0, 0.7444]], "relaxed_in": "r²SCAN", "before_relaxation": {"source": "a calculated one from the Open Quantum Materials Database", "space_group": "Pmm2", "cell": {"a": 4.748, "b": 4.883, "c": 4.77}, "sites": [["Mo", "1a", 0, 0, 0], ["Mo", "2h", 0.5, 0.2511, 0.2535], ["Cr", "1a", 0, 0, 0.5049], ["Cr", "2f", 0.247, 0.5, 0.7562], ["Ga", "1b", 0, 0.5, 0.2615], ["Ga", "1c", 0.5, 0, 0.7475]]}}, "notes_on_the_results": {"notes": ["In its magnetic order, a distortion shifts atoms by up to 0.03 Å, which is averaged out in the structure that is given."]}, "run_times": {"relaxation_and_ground_state": ["The learned potential PET-OMat, first guess at the structure, which DFT may not use (8 atoms): 9 s on 4 vCPUs (AMD EPYC).", "r²SCAN single point, 4 runs (8 atoms, spin-polarised): from 2.0 min (96 k-points) to 14 min (256 k-points, light settings) on 4 vCPUs (Intel Xeon), summing to 22 min.", "r²SCAN single point, 3 runs (16 atoms, 144 k-points, spin-polarised, light settings): 23 s to 5.6 min each on 16 vCPUs, summing to 7.6 min.", "r²SCAN relaxation, 6 runs (spin-polarised): from 17 s (8 atoms, 320 k-points, 6 steps) to 4.1 min (16 atoms, 160 k-points, 10 steps) on 16 vCPUs, summing to 6.9 min.", "r²SCAN single point, 7 runs (8 atoms, light settings): from 22 s (288 k-points) to 62 s (288 k-points, spin-polarised) on 4 vCPUs (Intel Xeon), summing to 5.1 min.", "r²SCAN single point, 18 runs (spin-polarised): from 12 s (16 atoms, 144 k-points, light settings) to 75 s (16 atoms, 350 k-points) on 16 vCPUs, summing to 11 min.", "r²SCAN single point with band energies (16 atoms, 350 k-points, bands at 171 k-points, spin-polarised): 2.1 min on 16 vCPUs (Intel Xeon).", "Together these used 9.1 vCPU-hours."]}}